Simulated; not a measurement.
{"formula": "PtN2", "space_group": "Pa-3", "property": "point defect", "of": {"defect": "N vacancy"}, "method": {"name": "HSE06 supercell at one k-point, with the atoms held where r²SCAN left them after a search in PBEsol, and corrected for its size, with a higher spin's energy counted from its closed shell's by a second code", "program": "VASP 6.6.1, with our DFT code for the band gap and the permittivities, our DFT code for the step to the valence-band top, our DFT code for the energy of a higher spin against its closed shell, and pydefect 0.10.1 for the correction", "known_error": "Seven anion vacancies' levels were 0.5 eV from measured ones on average. Any check of this hybrid's levels against measurement, here or in the notes, used r²SCAN's step from the supercell's highest filled level to the valence-band top. None was repeated with the hybrid's own step, which is used here. That step is calculated in our DFT code, and is taken to be the same in VASP. None of those checks against measurement had a state whose energy was counted from its closed shell's by a second code, as one is here."}, "notes": ["This method has missed carriers that trap themselves on low-spin Co in its oxides, so it may miss one on Pt here, and a level near a band edge may in truth be deeper.", "In such a compound of Pt, HSE06's gap may be too wide as well as too narrow, and the levels' depths err with it.", "The remaining notes are on the crystal's structure and ground state.", "The gap in r²SCAN is typically 20 to 30% too narrow, by our tests."], "caution": "Some of these results are doubtful; see the notes after them.", "structure": {"cell": {"a": 4.82}, "sites": [["Pt", "4a", 0, 0, 0], ["N", "8c", 0.4151, 0.4151, 0.4151]], "relaxed_in": "r²SCAN", "starting_structure": "a calculated one from the Open Quantum Materials Database"}, "values": {"host_band_gap_eV": 2.45, "stable_charges": [1, 0, -1, -2], "transition_levels": [{"charges": "+1/0", "above_valence_band_eV": 0.74, "below_conduction_band_eV": 1.71}, {"charges": "0/-1", "above_valence_band_eV": 1.33, "below_conduction_band_eV": 1.12}, {"charges": "-1/-2", "above_valence_band_eV": null, "below_conduction_band_eV": null}]}, "ground_state": {"method": "r²SCAN", "program": "our DFT code", "energy_above_hull_meV_per_atom": 359, "magnetic_order": "none"}, "notes_on_the_results": {"notes": ["Charges from +3 to −3 were calculated, in a supercell of 96 atoms whose images lie 9.6 Å apart. There, at one mean-value k-point, away from Γ, VASP relaxed 13 defect structures with PBEsol, and then, with r²SCAN, the best at each charge that the defect held. A relaxation stops, often at its first step in the second functional, once it is predicted to gain under 4 meV more in the first or 8 meV in the second, and that gain is counted. One that runs out of steps may have up to 50 meV left. The size correction (after Kumagai and Oba) uses a static permittivity of 19.2.", "VASP then ran HSE06 on four of the defect's structures and on the perfect cell, with the atoms held. Those are the states that were stable in r²SCAN or might become so, and the hybrid hasn't tested any other charge. The valence-band top is the perfect cell's highest level, moved by HSE06's own step from its k-point to the true top, and the gap of 2.4 eV is HSE06's by our DFT code. These values leave out spin–orbit coupling, which narrows the ground state's gap by 0.02 eV. The step from the perfect cell's highest filled level to the valence-band top is 0.53 eV, by two HSE06 runs in our DFT code on r²SCAN's structures: the perfect supercell at its one k-point, and the crystal's own cell on a k-mesh. Having only one k-point shifts that level, usually downwards through the exact exchange, and counting the step from it cancels that error.", "A carrier that is widely spread in r²SCAN isn't shown to be localised in the hybrid. In so small a cell its exchange with itself and the size correction then make its level too deep, so that isn't settled.", "As the Fermi level rises through the gap, the defect's charge goes from +1 to 0, then −1, then −2. (+1/0) lies 0.74 eV above the valence-band top and 1.71 eV below the conduction-band bottom. (0/−1) lies 1.33 eV above the valence-band top and 1.12 eV below the conduction-band bottom. (−1/−2) isn't settled, and came out 1.62 eV above the valence-band top and 0.83 eV below the conduction-band bottom.", "Counting from the valence-band top, the study from r²SCAN's energies, in the same gap, has (+1/0) at 0.78 eV; (0/−1) at 1.35 eV; (−1/−2) at 2.20 eV. Not all of that study's levels are settled.", "At a charge of +1, its nearest N (at first 1.42 Å away) moves about 0.15 Å inwards. At a charge of 0, with one unpaired electron and 40% of the atoms' spin on one N, its nearest N (at first 1.42 Å away) moves by under 0.05 Å on average. At a charge of −1, with two unpaired electrons and 68% of the atoms' spin on two Pt and two N, its nearest N (at first 1.42 Å away) moves about 0.05 Å outwards. At a charge of −2, with one unpaired electron and 65% of the atoms' spin on three Pt and one N, its nearest N (at first 1.42 Å away) moves by under 0.05 Å on average.", "Where a closed shell's last filled and first empty orbitals lay close in energy and were at least partly localised, our DFT code relaxed it in r²SCAN both without spin and as a triplet. For the charge of −1, where they lay 0.44 eV apart, the triplet lies 0.09 eV higher than the closed shell. So the spin at −1 is unsure in r²SCAN. Our DFT code then ran HSE06 on both spins, each held at its own structure in r²SCAN. The higher spin's energy is VASP's for the closed shell plus our DFT code's difference, and its atoms' spins are our DFT code's, by Hirshfeld's partition. In HSE06 the triplet at −1 is 0.06 eV lower than the closed shell, and takes its place. That is too near for HSE06 to settle the spin. No state with opposed spins and no net moment was sought.", "Each charge's spin was chosen at a k-point that splits degenerate levels, and in PBEsol unless another came close there or a triplet was run as above, so a higher one may be the true one.", "The remaining notes are on the crystal's structure and ground state.", "Learned potentials relaxed some other structures of this formula and put them higher, and DFT didn't calculate them, so one may still be lower."]}, "run_times": {"this_property": ["Our DFT code, r²SCAN single point (12 atoms, 5×5×5 k-mesh): 3 s on 4 vCPUs (AMD EPYC 9R45).", "Our DFT code, HSE06 single point with band energies (12 atoms, 5×5×5 k-mesh, bands at 2 k-points): 32 s on 16 vCPUs (AMD EPYC).", "Our DFT code, r²SCAN single point with band energies (12 atoms, 250 k-points, bands at 4 k-points): 4 s on 4 vCPUs (AMD EPYC 9R45).", "Our DFT code, r²SCAN DFPT Γ-point phonons, permittivity and Born charges with their ground state (12 atoms, 128 k-points, 432-point k-mesh for the density and further k-points of its own for the field's response): 42 s on 4 vCPUs (AMD EPYC 9R45).", "pydefect, finite-size charge corrections, 20 runs: 2 to 3 s each on 4 vCPUs, summing to 49 s.", "Our DFT code, r²SCAN relaxation of a supercell's atoms, to compare its spins, 2 runs (95 atoms, 1 k-point): 4.0 min (3 steps) and 13 min (spin-polarised, 5 steps) on 4 vCPUs (Intel Xeon).", "Our DFT code, HSE06 single point of a supercell, to compare its spins, 2 runs (95 atoms, 1 k-point): 1.9 min and 5.3 min (spin-polarised) on 4 vCPUs (Intel Xeon).", "Our DFT code, HSE06 single point of the perfect supercell for the step to the valence-band top (96 atoms, 1 k-point): 70 s on 16 vCPUs (Intel Xeon).", "Our DFT code, HSE06 single point with band edges for the step to the valence-band top (12 atoms, 125 k-points): 67 s on 16 vCPUs (Intel Xeon).", "Its runs, timed or not, include those on the perfect crystal, and the semilocal search for the defect's structures."]}}